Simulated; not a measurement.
{"property": "core-level binding energies and their shifts (XPS)", "surface": "TiN(111), with a full layer of NH in the places of the next N", "species": "What this step leaves on the surface.", "step": "First ligand exchange, on TiN(111), with a full layer of NH in the places of the next N: AlCl₃ monomer binds at N–H and loses Cl as HCl", "equation": "N–H* + AlCl₃ → N–AlCl₂* + HCl", "notation": "A star marks what is bound to the surface. AlCl₃ arrives as a monomer. Such compounds can form dimers or chains, and the energies leave out what it takes to part those.", "molecules": ["AlCl₃, aluminium trichloride", "HCl, hydrogen chloride"], "structure_from": "r²SCAN+rVV10 in our DFT code relaxed it, after a search with a learned potential. In that functional the step's energy is -0.85 eV, where a negative one is downhill. That doesn't show that the step occurs, and the product may have lower forms.", "series": ["Core levels after a step on several surfaces: AlCl₃ monomer binds at X–H and loses Cl as HCl, changing the surface", "Core levels after a step on TiN(111), with a full layer of NH in the places of the next N: MCl₃ binds at N–H and loses Cl as HCl, changing the central atom M", "Core levels after a step on TiN(111), with a full layer of NH in the places of the next N: AlL₃ binds at N–H and loses L as HL, changing the ligand L"], "slab": "The slab was cut from the bulk crystal, with 7 atomic layers, of which 4 are Ti. The lowest 3 are held at the bulk's places. A held layer of O covers its back. Here its cell has 48 Ti, 48 N, 12 O, 11 H, Al and 2 Cl in all, on 0.93 nm², which makes 1.08 of the added species per nm². The full, ordered layer is an idealised ending.", "definition": "A binding energy is the energy that takes one electron out of that atom's core shell, with the other electrons relaxed and the nuclei held, as in the main line of an X-ray photoelectron spectrum (XPS). It counts from the Fermi level. For a shift from a gas, the clean face's work function is added. A shift is this line less the other, so that a positive one is a higher binding energy. Its initial-state part is the change in the depth of the shell's Kohn–Sham level without a hole, and its final-state part is the rest, which is negative where the hole is better screened. Satellites, multiplets and vibrations are left out.", "method": "Plane-wave PAW DFT in VASP 6.6.1, in r²SCAN, RPBE and PBEsol, all on that one structure, with a cutoff of 450 eV, real-space projectors, Gaussian smearing of 0.15 eV, a shifted 3×3 mesh, and the Coulomb kernel cut off across the vacuum. The PAW files are Ti_sv, N_GW, O, H, Al_GW and Cl_GW. Each energy is the difference of two self-consistent total energies, with and without the hole (ΔSCF). The hole is spherical and has no spin, and the rest of the core is frozen. The runs have no spin. The electron goes to the Fermi level. Our own classical correction, for a charge and its mirror image with the calculated dipole, takes out the repulsion of the hole's periodic images. Charges are Bader's, from critic2, and count the hole's own. They're only a rough guide to a shift, since a hole makes its atom's basin swell, and the border between two atoms of one element moves easily. So a species' gain of Bader electrons overstates what the hole draws from the slab, most of all where its atom is bonded to the surface. A bond here is a distance within about 0.4 Å of the sum of two covalent radii. For H that is 0.3 Å, so a line's fragment may be named without an H that bridges to the surface.", "scale": "The calculation gives only differences, so each functional is made to match one measured line of each element, which no shift depends on: Al 2p3/2 at 72.7 eV from the Fermi level in aluminium (as given by Preobrajenski et al., 2021); Cl 2p3/2 at 207.39 eV in HCl gas (as given by Beach, 1985); N 1s at 405.52 eV in NH3 gas (as given by Jana and Herbert, 2023); Ti 2p3/2 at 453.8 eV from the Fermi level in titanium (as given by the X-Ray Data Booklet).", "known_errors": "Our lab check was on faces of metals, clean and with atoms or small molecules. r²SCAN missed 19 measured shifts of the substrate's own top atoms by 0.07 eV on average, or 20% of their mean size (RPBE by 0.06 eV and PBEsol by 0.06 eV), and by 0.1 at most, and had the right sign in 15 of the 15 of 0.2 eV or more. It missed 34 binding energies by 0.20 eV on average, or 0.05% (RPBE by 0.26 eV and PBEsol by 0.27 eV), and by 0.7 at most. In a change of those from one species or surface to another it missed by 0.29 eV, or 23% of the changes' mean size. That met our own marks. It had no case like this one, with such a species on this sort of substrate, so these values' errors may be larger. The scale of Al and Ti is set in a metallic crystal, and carries over to other materials less well. On such scales r²SCAN's binding energies of gases were off from measurements by -0.1 to +0.1 eV for Sn, -1.2 to -0.3 eV for Ti, -1.1 to -0.3 eV for Cr, +0.3 to +0.4 eV for Fe and +0.2 to +0.9 eV for Co (at most 0.3%), and no other element was tested. A distance between such a line and another element's has that error too, and shifts between like compounds should be surer. On the molecules by which we chose the PAW files, r²SCAN's shifts differed on average from those of all-electron PySCF, whose whole core relaxes, by 0.15 eV for Al (6%; 6 molecules; 0.09 eV in the final-state part alone), 0.09 eV for Cl (3%; 7 molecules; 0.03 eV in the final-state part alone), 0.04 eV for N (1%; 8 molecules; 0.02 eV in the final-state part alone) and 0.09 eV for Ti (3%; 3 molecules; 0.10 eV in the final-state part alone). In tests on Al, Cu or Ru, a line moved by 0.02 eV on average and 0.07 at most with the holes twice as far apart, at the same coverage (6 holes, in PBEsol); by 0.01 eV on average and 0.02 at most with a finer k-mesh (6 holes, in PBEsol); by 0.04 eV on average and 0.14 at most with a cutoff of 600 eV and exact projectors (6 holes, in r²SCAN). At the top of a tall species the holes' distance moved one by 0.11 eV. No thicker slab of a metal was tested. No shift of a surface species from a free molecule was checked against measurements, and such a one also has the error of the face's vacuum level. The lines are for this coverage, and include the field of the species in the other cells. In three PBEsol tests outside metals, a quarter of the coverage moved a line by 0.14 to 0.37 eV, or 14 to 27% of the species' change to the vacuum level. A line also depends on its structure: bonds 0.02 Å shorter moved one molecule's Hf 4f by 0.22 eV.", "substrate": {"about": "Its own lines are of a hole in a supercell of 128 atoms of the bulk crystal, at the slab's calculated lattice. The scales' crystals have lattices of their own, so even a pure metal's line can differ a little from the one that sets its scale.", "binding_energy_eV": {"Ti 2p3/2": {"r²SCAN": 454.73, "RPBE": 454.75, "PBEsol": 454.76}, "N 1s": {"r²SCAN": 397.22, "RPBE": 397.22, "PBEsol": 397.43}}, "clean_face's_work_function_eV": {"r²SCAN": 2.43, "RPBE": 2.39, "PBEsol": 2.54}, "work_function_with_the_species_in_r²SCAN_eV": 4.44}, "lines": [{"line": "Al 2p3/2", "atom": "Al1", "which_is": "Al in AlCl2, bonded to 2 Cl, and to 2 N of the surface", "atoms_like_it_with_itself": 1, "bond_lengths_ang": {"Cl": [2.17, 2.18], "surface N": [1.86, 1.94]}, "height_over_the_clean_face's_outermost_heavy_atom_ang": 1.4, "binding_energy_eV": {"r²SCAN": 74.33, "RPBE": 74.15, "PBEsol": 74.04}, "shifts": [{"from": "free AlCl3's Al bonded to 3 Cl", "eV": {"r²SCAN": -5.88, "RPBE": -5.85, "PBEsol": -5.82}, "initial-state_part_in_r²SCAN_eV": -3.51, "final-state_part_in_r²SCAN_eV": -2.37}], "in_r²SCAN": {"bader_charge_without_and_with_the_hole_e": [2.4, 2.54], "species'_gain_of_bader_electrons_with_the_hole": 0.62, "correction_for_the_hole's_images_already_included_eV": -0.05}}, {"line": "Cl 2p3/2", "atom": "Cl2", "which_is": "Cl in AlCl2, bonded to Al", "atoms_like_it_with_itself": 2, "bond_lengths_ang": {"Al": [2.18]}, "hydrogen_bonds": ["accepted from N, 2.17 Å from the H"], "height_over_the_clean_face's_outermost_heavy_atom_ang": 2.8, "binding_energy_eV": {"r²SCAN": 199.21, "RPBE": 199.15, "PBEsol": 199.16}, "shifts": [{"from": "free AlCl3's Cl bonded to Al", "eV": {"r²SCAN": -4.79, "RPBE": -4.81, "PBEsol": -4.74}, "initial-state_part_in_r²SCAN_eV": -2.95, "final-state_part_in_r²SCAN_eV": -1.84}], "in_r²SCAN": {"bader_charge_without_and_with_the_hole_e": [-0.81, -0.03], "species'_gain_of_bader_electrons_with_the_hole": 0.27, "range_of_the_like_atoms'_initial-state_shifts_from_this_one_eV": [0.0, 0.13], "correction_for_the_hole's_images_already_included_eV": -0.22}}, {"line": "N 1s", "atom": "N3", "which_is": "surface N bonded to H and 3 Ti, and to Al of the species", "atoms_like_it_with_itself": 1, "bond_lengths_ang": {"H": [1.02], "Ti": [2.12, 2.15, 2.33], "species Al": [1.94]}, "height_over_the_clean_face's_outermost_heavy_atom_ang": 0.2, "binding_energy_eV": {"r²SCAN": 397.28, "RPBE": 397.2, "PBEsol": 397.36}, "shifts": [{"from": "the substrate's own line", "eV": {"r²SCAN": 0.06, "RPBE": -0.02, "PBEsol": -0.08}, "initial-state_part_in_r²SCAN_eV": -0.67, "final-state_part_in_r²SCAN_eV": 0.73}], "in_r²SCAN": {"bader_charge_without_and_with_the_hole_e": [-1.73, -1.46], "correction_for_the_hole's_images_already_included_eV": -0.01}}, {"line": "N 1s", "atom": "N4", "which_is": "surface N bonded to 3 Ti, and to Al of the species", "atoms_like_it_with_itself": 1, "bond_lengths_ang": {"Ti": [1.97, 2.03, 2.07], "species Al": [1.86]}, "height_over_the_clean_face's_outermost_heavy_atom_ang": 0.0, "binding_energy_eV": {"r²SCAN": 395.98, "RPBE": 395.97, "PBEsol": 396.18}, "shifts": [{"from": "the substrate's own line", "eV": {"r²SCAN": -1.24, "RPBE": -1.25, "PBEsol": -1.26}, "initial-state_part_in_r²SCAN_eV": -1.38, "final-state_part_in_r²SCAN_eV": 0.14}], "in_r²SCAN": {"bader_charge_without_and_with_the_hole_e": [-1.75, -1.47], "correction_for_the_hole's_images_already_included_eV": 0.0}}], "agreement_of_the_functionals": {"shifts_whose_sign_they_agree_on": 3, "shifts_whose_sign_they_disagree_on": 0, "other_shifts_within_0.1_eV_of_zero_in_one_or_more": 1, "their_mean_span": "0.07 eV, or 2% of the shifts' mean size"}, "clean_face's_top_atoms'_binding_energies_in_r²SCAN_eV": ["N bonded to H and 3 Ti, 0.0 Å deep: 396.56", "N bonded to 6 Ti, 2.3 Å deep: 397.12"], "structure": {"about": "In Å, with z along the outward normal. The atoms with lines are numbered, and the rest of the species and the slab's nearest atoms follow.", "cell_ang": [[10.347, 0.0, 0.0], [-5.174, 8.961, 0.0], [0.0, 0.0, 23.0]], "atoms": ["Al1 0.00 0.00 0.00", "Cl2 -0.89 -1.40 1.42", "N3 -1.39 0.68 -1.18", "N4 1.00 -0.76 -1.37", "Cl 0.91 1.34 1.45", "H -2.16 0.80 -0.52", "Ti 1.87 -2.23 -2.37", "Ti 1.89 0.69 -2.46", "Ti -0.70 -0.83 -2.55", "Ti -0.68 2.21 -2.46", "H 1.13 2.35 -0.44", "H -1.56 -2.29 -0.44", "Ti -3.30 0.70 -2.51", "N 1.06 2.21 -1.45", "N 0.17 0.71 -3.71", "N 2.76 -0.79 -3.69", "N 0.18 -2.28 -3.71", "N -1.57 -2.31 -1.46", "N 3.63 0.72 -1.41", "N 1.02 -3.78 -1.40", "N -1.54 3.69 -1.39", "N 3.63 -2.28 -1.39", "H -1.52 3.66 -0.38", "N -2.41 -0.79 -3.72", "N -2.40 2.20 -3.69", "N -4.12 -0.79 -1.40", "H 3.55 0.72 -0.39", "N -4.12 2.19 -1.40", "H 0.97 -3.75 -0.38"]}, "run_times": ["the ground state of a slab in VASP, in PBEsol and then RPBE and then r²SCAN (122 atoms): 2,857 s on 16 vCPUs (AMD EPYC).", "a core hole of a slab in VASP, in PBEsol and then RPBE and then r²SCAN, 4 runs (122 atoms): 2,013 to 3,739 s each on 16 vCPUs (AMD EPYC, Intel Xeon)."]}